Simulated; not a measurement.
{"formula": "Hf2SnC", "space_group": "R-3m", "property": "optical response and colour of a metal", "method": {"name": "r²SCAN", "program": "dft", "known_error": "In our tests on 21 metals, its reflectance near 633 nm missed the measured one by 4 percentage points in the median, but by 19 to 28 in copper, TiN and AuAl₂, and in an earlier test by 38 in VN."}, "notes": ["The spectrum is that of independent particles, without local fields or spin–orbit coupling. The free electrons' damping isn't calculated, but taken as 0.1 eV. The transitions between bands are smeared by 0.1 eV, and their lifetimes, which would smooth peaks and dips, are left out.", "A reflectance is a flat surface's at normal incidence, and the colour is that of its mirror reflection in daylight. They and ε are means over polarisations. The film is free-standing and has that mean ε, and the sunlight is AM1.5G. The sphere is far smaller than the wavelength, and a value for a range is a mean over photon energy.", "The lowest plasmon is taken as the first energy at which ε₁ rises through zero with an ε₂ under 2, or under 5 if that zero is sharp. The strongest peak of energy loss can lie far higher. Over 8 eV ε₁ often grazes zero, so the plasmon can be many eV wide, and another zero could have counted. Its energy hasn't been tested against measurement."], "caution": "The crystal's structure or ground state is in some doubt; see the notes after the results.", "structure": {"cell": {"a": 3.35, "c": 21.649}, "sites": [["Hf", "6c", 0, 0, 0.222], ["Sn", "3a", 0, 0, 0], ["C", "3b", 0, 0, 0.5]], "relaxed_in": "r²SCAN", "starting_structure": "a calculated one from the Alexandria database"}, "values": {"unscreened_plasma_energy_of_free_electrons_eV": 5.34, "least_unscreened_plasma_energy_over_polarisations_eV": 3.23, "polarisation_of_plasmon_and_onset": "across c", "lowest_plasmon_eV": 18.28, "interband_onset_eV": null, "reflectance_percent": {"450 nm": 47, "550 nm": 46, "633 nm": 47, "650 nm": 48}, "permittivity_at_633_nm": {"ε1": 1.9, "ε2": 15}, "interband_ε2": {"0.5 eV": 38, "0.75 eV": 32, "1 eV": 26, "1.25 eV": 16, "1.5 eV": 15, "2 eV": 14, "3 eV": 14, "5 eV": 11}, "colour_CIELAB": {"L*": 74, "a*": 0, "b*": -1, "C*": 1}, "sunlight_absorbed_by_an_opaque_piece_percent": 44, "daylight_through_a_10_nm_film_percent": 30, "width_of_hyperbolic_range_eV": 0.0, "absorption_of_a_small_sphere_in_water_um2_per_um3": {"400 to 700 nm": 14, "700 to 1350 nm": 6.8}, "mean_interband_ε2_from_800_to_2500_nm": 25}, "ground_state": {"method": "r²SCAN", "program": "dft", "energy_above_hull_meV_per_atom": 65, "magnetic_order": "none"}, "notes_on_the_results": {"notes": ["The free electrons' plasma energy is 5.34 eV (6.1 across c and 3.2 along c). The plasmon is given for light polarised across c, where the crystal conducts best. That polarisation's ε₁ first rises through zero at 2.01 eV, but with an ε₂ of 16 that is too damped to count as a plasmon. The lowest zero that is sharp, or has little loss, is the plasmon at 18.28 eV.", "For light polarised across c, the ε₂ of the transitions between bands is already over 1 at 0.3 eV, the lowest energy that is looked at, so no onset is given. A clear window, in which it stays under 1 just above the plasmon, is looked for only where the plasmon lies under 5 eV.", "At 633 nm, by axis, ε is −0.48 + 16i across c and 6.6 + 13i along c. Depending on the polarisation, it reflects 51% across c and 40% along c, a contrast of 10 points by the unrounded values.", "The absorption of a small sphere of it in water has no strong, clear peak between 0.5 and 5 eV, but rises to 48 μm² per μm³ by 5 eV. The sphere's plasmon needs ε₁ near −3.5 and a small ε₂.", "From 2.37 eV to 4.91 eV, ε₁ is negative for one polarisation and positive for another, and that is the widest of several such stretches. But to count as hyperbolic it has to be larger in size than ε₂ in both, and no such range is 0.05 eV wide. Within that stretch it comes nearest at 4.20 eV, where ε is −1.9 + 10i across c and 3.7 + 13i along c.", "The remaining notes are on the crystal's structure and ground state.", "The crystal lies 65 meV per atom above another structure of this formula, one from the Materials Project in space group P6_3/mmc."]}, "run_times": {"this_property": ["r²SCAN single point with independent-particle optics (4 atoms, 1,024 k-points, 68 bands, k·p interpolation between the k-points): 73 s on 4 vCPUs (Intel Xeon)."]}}